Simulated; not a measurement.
{"formula": "Y6MnSb2", "space_group": "P-62m", "property": "magnetic moments under pressure", "method": {"name": "r²SCAN+rVV10, from cells of slightly less and more volume with the shape and atoms relaxed, at 0 K", "program": "dft", "known_error": "In our tests of r²SCAN on three strongly magnetic metals, the net moment's fall with pressure was within 12% of the measured one in two of them, but three times too small in YFe₂, and in 29 crystals whose d ln m/d ln V was 1 or more, another meta-GGA found no magnetic order in half, and typically differed by a factor of two in the rest."}, "notes": ["The values leave out spin–orbit coupling.", "The remaining notes are on the crystal's structure and ground state.", "r²SCAN+rVV10 can give a metal moments that are too large, or that the real one lacks, and can choose the wrong order."], "structure": {"cell": {"a": 8.151, "c": 4.367}, "sites": [["Y", "3f", 0.4065, 0, 0], ["Y", "3g", 0.7585, 0, 0.5], ["Mn", "1a", 0, 0, 0], ["Sb", "2d", "1/3", "2/3", 0.5]], "relaxed_in": "r²SCAN+rVV10", "starting_structure": "a calculated one from the Open Quantum Materials Database"}, "values": {"log_moment_slope_with_log_volume": 0.6, "hydrostatic_bulk_modulus_GPa": 59.1}, "ground_state": {"method": "r²SCAN+rVV10", "program": "dft", "energy_above_hull_meV_per_atom": 0, "magnetic_order": "ferrimagnetic"}, "notes_on_the_results": {"notes": ["With 2% less and more volume (steps of 0.02 in ln V), and the shape and atoms relaxed, in the same magnetic order, the pressure changes by +1.23 and −1.14 GPa, which is a bulk modulus of 59.1 GPa. Each 1% of volume changes a by 0.26% and c by 0.47%.", "The integral of the spin density's size, which is 1.06 μB per atom, changes by −1.23% when squeezed and by +1.17% when stretched, so d ln m/d ln V is 0.60. The net moment changes by −0.007 and +0.007 μB per formula unit."]}, "run_times": {"this_property": ["r²SCAN+rVV10 relaxation in a fixed cell, 5 runs (9 atoms, 396 k-points, spin-polarised): from 24 s (1 step) to 66 s (3 steps) on 16 vCPUs, summing to 3.5 min."]}}